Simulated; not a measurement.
{"formula": "HfS2", "space_group": "Fd-3m", "property": "point defect", "of": {"defect": "Sc on Hf's site"}, "method": {"name": "HSE06 supercell at one k-point, with the atoms held where r²SCAN left them after a search in PBEsol, and corrected for its size", "program": "VASP 6.6.1, with our DFT code for the band gap and the permittivities, and pydefect 0.10.1 for the correction"}, "notes": ["Charges from +1 to −1 were calculated, in a supercell of 48 atoms whose images lie 10.4 Å apart. There, at one mean-value k-point, away from Γ, VASP relaxed eight defect structures with PBEsol, and then, with r²SCAN, the best at each charge that the defect held. A relaxation stops, often at its first step in the second functional, once it is predicted to gain under 4 meV more in the first or 8 meV in the second, and that gain is counted. One that runs out of steps may have up to 50 meV left. The size correction (after Kumagai and Oba) uses a static permittivity of 34.", "Where Sc has a partly filled d or f shell, its levels are less sure, since its structures and spins come from semilocal functionals, and a hybrid too can misplace such a shell.", "This Sc has no valence electron left to give once the defect's charge is −1, so at +1 the further holes are on the host's atoms. Only the nearest neighbours are listed, so longer bonds may be left out."], "values": {"host_band_gap_eV": 1.43, "stable_charges": [1, -1], "transition_levels": [{"charges": "+1/-1", "above_valence_band_eV": 0.19, "below_conduction_band_eV": 1.25}]}, "structure": {"origin_choice": 2, "cell": {"a": 10.359}, "sites": [["Hf", "16c", 0, 0, 0], ["S", "32e", 0.246, 0.246, 0.246]], "relaxed_in": "r²SCAN", "starting_structure": "a calculated one from the Alexandria database"}, "ground_state": {"method": "r²SCAN", "program": "our DFT code", "energy_above_hull_meV_per_atom": 9, "magnetic_order": "none"}, "notes_on_the_results": {"notes": ["VASP then ran HSE06 on two of the defect's structures and on the perfect cell, with the atoms held. Those are the states that were stable in r²SCAN or might become so, with any other spin that lay lowest in PBEsol but that neither of the two could hold, and the hybrid hasn't tested any other charge. The valence-band top is the perfect cell's highest level, moved by r²SCAN's step from its k-point to the true top, and the gap of 1.4 eV is HSE06's by our DFT code. These values leave out spin–orbit coupling, which narrows the ground state's gap by 0.05 eV.", "As the Fermi level rises through the gap, the defect's charge goes from +1 to −1. (+1/−1) lies 0.19 eV above the valence-band top and 1.25 eV below the conduction-band bottom. It takes more than one electron at once (negative U), and there the charge 0 lies 0.18 eV higher by a hydrogen-like estimate.", "Counting from the valence-band top, the study from r²SCAN's energies, in the same gap, has (+1/−1) at 0.05 eV.", "At a charge of −1, it has 6 S at 2.59 Å, where Hf had 6 S at 2.55 Å. At a charge of +1, it has 6 S at 2.45 to 2.67 Å, where Hf had 6 S at 2.55 Å, and lies 0.5 Å off the site, and two S have formed a bond of 2.16 Å.", "The remaining notes are on the crystal's structure and ground state.", "The crystal lies 9 meV per atom above another structure of this formula, one from the Materials Project in space group P-3m1.", "At its size, the gap in r²SCAN is typically 20 to 40% too narrow, by our tests, and can be under half the real one."], "on_the_method": {"known_error": "Only two deep acceptors' levels were checked, which were 0.06 and 0.13 eV deeper than measured."}}, "run_times": {"this_property": ["Our DFT code, HSE06 single point (12 atoms, 4×4×4 k-mesh): 33 s on 16 vCPUs (AMD EPYC).", "Our DFT code, r²SCAN single point with band energies (12 atoms, 4×4×4 k-mesh, bands at 4 k-points): 11 s on 4 vCPUs (AMD EPYC).", "Our DFT code, r²SCAN DFPT Γ-point phonons, permittivity and Born charges with their ground state (12 atoms, 5×5×5 k-mesh, further k-points of its own for the field's response): 56 s on 16 vCPUs (AMD EPYC).", "pydefect, finite-size charge corrections, 13 runs: 2 to 3 s each on 4 vCPUs, summing to 31 s.", "Its runs, timed or not, include those on the perfect crystal, and the semilocal search for the defect's structures."]}}